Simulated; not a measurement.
{"formula": "Sr2GeS4", "space_group": "Pnma", "property": "electric field gradients and quadrupole couplings", "method": {"name": "r²SCAN+rVV10", "program": "dft", "known_error": "In our tests on 74 crystals, 83 quadrupole couplings of various elements lay typically 10% from the measured ones, and within 25% four times in five, though small ones can be far off."}, "notes": ["The gradients are for atoms at rest. Vzz is the tensor's principal value of largest size. A coupling is the size of eQVzz/h, for the isotope's tabulated quadrupole moment Q (Stone, IAEA, INDC(NDS)-0833, 2021). A site's number counts its element's sites in the structure's order.", "The remaining notes are on the crystal's structure and ground state.", "The gap in r²SCAN+rVV10 is typically 20 to 30% too narrow, by our tests."], "caution": "Some of these results are doubtful; see the notes after them.", "values": {"sites": {"Sr1": {"Vzz_1e21_V_per_m2": -8.5, "asymmetry": 0.15, "isotope": "87Sr", "quadrupole_coupling_size_MHz": 62.7, "highest_NQR_line_MHz": 10.4}, "Sr2": {"Vzz_1e21_V_per_m2": 2.69, "asymmetry": 0.07, "isotope": "87Sr", "quadrupole_coupling_size_MHz": 19.9, "highest_NQR_line_MHz": 3.31}, "Ge": {"Vzz_1e21_V_per_m2": 2.1, "asymmetry": 0.91, "isotope": "73Ge", "quadrupole_coupling_size_MHz": 9.96, "highest_NQR_line_MHz": 1.54}, "S1": {"Vzz_1e21_V_per_m2": 12.4, "asymmetry": 0.16, "Vzz_axis": "towards a neighbouring Ge", "isotope": "33S", "quadrupole_coupling_size_MHz": 20.7, "highest_NQR_line_MHz": 10.4}, "S2": {"Vzz_1e21_V_per_m2": 13.1, "asymmetry": 0.28, "Vzz_axis": "towards a neighbouring Ge", "isotope": "33S", "quadrupole_coupling_size_MHz": 22.0, "highest_NQR_line_MHz": 11.1}, "S3": {"Vzz_1e21_V_per_m2": 12.9, "asymmetry": 0.16, "Vzz_axis": "towards a neighbouring Ge", "isotope": "33S", "quadrupole_coupling_size_MHz": 21.7, "highest_NQR_line_MHz": 10.9}}}, "structure": {"cell": {"a": 8.756, "b": 6.665, "c": 11.897}, "sites": [["Sr", "4c", 0.0562, 0.25, 0.1617], ["Sr", "4c", 0.3606, 0.25, 0.895], ["Ge", "4c", 0.2589, 0.25, 0.5559], ["S", "4c", 0.0025, 0.25, 0.8916], ["S", "4c", 0.2326, 0.25, 0.3726], ["S", "8d", 0.1465, 0.5179, 0.6202]], "relaxed_in": "r²SCAN+rVV10", "starting_structure": "a calculated one from the Open Quantum Materials Database"}, "ground_state": {"method": "r²SCAN+rVV10", "program": "dft", "energy_above_hull_meV_per_atom": 52, "magnetic_order": "none"}, "notes_on_the_results": {"notes": ["By Löwdin's projections, S1's p orbital along the axis of Vzz holds 1.34 electrons, and the two across it 1.70 each on average; S2's p orbital along the axis of Vzz holds 1.33 electrons, and the two across it 1.70 each on average; S3's p orbital along the axis of Vzz holds 1.31 electrons, and the two across it 1.69 each on average. These counts move charge from anions to cations, so they compare only between sites with like neighbours, and to about 0.03 electron. In our tests such counts followed large changes of a gradient, but not always those of about 10%.", "Where the asymmetry is near 1, Vzz's sign and axis say little.", "The remaining notes are on the crystal's structure and ground state.", "The crystal's relaxation moved far from the starting structure.", "The crystal lies 52 meV per atom above another structure of this formula, one from the Materials Project in space group P2_1/m."]}, "run_times": {"this_property": ["r²SCAN+rVV10 single point with electric field gradients (28 atoms, 72 k-points): 29 s on 16 vCPUs (Intel Xeon).", "r²SCAN+rVV10 single point (28 atoms, 72 k-points): 32 s on 16 vCPUs (Intel Xeon).", "Together these used 16 vCPU-minutes."]}}